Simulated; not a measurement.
{"fragment": "H", "formula": "H", "covered_by": "I*, 6 in the cell, or 5.6 a nm²", "face": "RuAl(100)", "about": "Part of a network of reactions for the thermal atomic layer deposition of RuAl on itself. The slab was cut from the crystal at rev-vdW-DF2's lattice (a = 2.993 Å), and is 8.8 Å thick, with its lowest 57% of atoms held and Al outermost. In rev-vdW-DF2 it had the lowest surface energy of 8 endings of 5 low-index faces that aren't polar, each in its smallest cell, at chemical potentials midway between those of the film's equilibria with its two neighbouring solids. In rev-vdW-DF2's tests of this slab with Cl, CO and an adatom, a finer k-mesh than the energies' moved an energy of adsorption by up to 0.02 eV (0.9%), a wider cell (where the site was the same) by 0.02 eV (0.9%), and more held layers by 0.02 eV (1.2%), where the percentages are of those energies' mean size.", "method": "Plane-wave PAW DFT in our DFT code. rev-vdW-DF2 made the structures and vibrations, from starts that learned potentials proposed, and r²SCAN+rVV10, optB88-vdW and RPBE are single points on those structures. optB88-vdW is close kin to rev-vdW-DF2, so their agreement shows little. RPBE has no dispersion, so it binds large fragments too weakly, to the slab and to each other. A star marks what is adsorbed. Energies are electronic, with no zero-point energy unless they say so. PET-MAD ran with D3 dispersion. The slab is Al48Ru36, with its lowest 48 atoms held, in a cell of 1.07 nm² by 25 Å, with a dipole correction. Its k-mesh is 2×2 shifted for structures and 3×3 for energies, which are extrapolated from a Gaussian smearing of 0.2 eV. Each energy had a search for lower electronic states. rev-vdW-DF2's also tested for a magnet, and the other methods have spin only where it found one. In a bond or a structure the slab's atoms are marked (s) and the layer's (l), and z is from the slab's highest atom under the layer alone. Atoms count as bonded within 1.22 times the sum of their covalent radii plus 0.1 Å, and hollows of different stacking aren't told apart. Wavenumbers are with the slab held still, so by the reduced mass the stretch of a bond to one of its atoms is too low, by up to about half where that atom is much the lighter. The layer is held still too, so the stretch of a heavy atom's bond to one of its light atoms can be several times too low. The layer's copies are spectators, and whatever the equation names is added to them. Every structure has that same count, which stay whole on the slab but are arranged anew, and its energy is taken against the layer alone, as its own search arranged it, which needn't be the lowest way. What is added can squeeze the spectators into the rest of a small cell, which can cost more than on a wide face at this coverage. Only a metal atom that is added, bare or in a complex, may bond to spectators, and not if one of its ligands is their like. Any other bond to one counts as another species, and so as another step. Whether such a layer would form, or last at a process's temperature, isn't tested here.", "the_layer_alone_in_rev-vdW-DF2": {"copies_by_their_bonds": {"I to 2 Al": 6}}, "known_errors": ["Against 9 binding energies of H, O and small molecules on Ru, Rh and Ir, derived from measurements, the mean absolute error was 0.33 eV (29% of the mean size) in rev-vdW-DF2, 0.49 (43%) in r²SCAN+rVV10, 0.33 (29%) in optB88-vdW and 0.29 (25%) in RPBE. In rev-vdW-DF2, all of them were too strong. RPBE's error is mostly that of NH₃ and two alkanes, which it binds too weakly or not at all. In rev-vdW-DF2, 7 differences between them of over 0.2 eV (0.61 on average) were 25% off, and 100% had the right sign. So rev-vdW-DF2 missed our pass mark (0.2 eV and 25%, with differences under 50% off and 85% right in sign). Trends between faces are barely tested. No measured case had a halogen, a precursor or a large ligand, or was on Mo or a compound.", "That check is of clean faces. Among spectators only two values were checked, water's binding among O on Ru and CO's barrier to burning among O on Rh (with 0.44 of a layer, against the measured 0.5), and the mean absolute error was 0.18 eV (20% of the mean size) in rev-vdW-DF2, 0.33 (37%) in r²SCAN+rVV10, 0.18 (21%) in optB88-vdW and 0.27 (30%) in RPBE. These are too few for a pass.", "A lower arrangement may exist. A fragment that is no step's reactant has seldom had such a start.", "Of 161 random states and tops on covered faces, a search twice as long from another seed found one lower by over 0.1 eV for 29 (18%), by 1.12 eV at most, and only a higher one for 25. It found one for 1 of the 2 that had none.", "In 14 random cases with no spin in the narrower cells, VASP's r²SCAN+rVV10 gave the saddles' heights over their two ends within 0.008 eV of this program's on average (1.0% of their mean size), and 0.04 eV at worst."], "search": "The learned potential PET-MAD relaxed 68 starts, and then 32 changes to the lowest. One more had DFT's state on the clean face, held while the spectators settled. Some were set aside, as it bonded to a spectator (12 starts). Another learned potential relaxed the lowest again. DFT relaxed 4 of the proposed structures.", "reaction": "0.5 H2(g) → H*", "its_energy_eV": {"covered": {"rev-vdW-DF2": -0.21, "r²SCAN+rVV10": -0.33, "optB88-vdW": -0.15, "RPBE": -0.04, "range": "0.29 eV, 159% of their mean size (0.18 eV without RPBE)", "signs": "agree"}, "clean": {"rev-vdW-DF2": -0.19, "r²SCAN+rVV10": -0.1, "optB88-vdW": -0.25, "RPBE": -0.16}}, "rise_from_the_clean_face_eV": {"rev-vdW-DF2": -0.01, "r²SCAN+rVV10": -0.23, "optB88-vdW": 0.1, "RPBE": 0.12, "range": "0.35 eV, 304% of their mean size (0.33 eV without RPBE)", "signs": "differ"}, "in_rev-vdW-DF2": {"bonded": "H to 1 Ru", "bonded_on_the_clean_face": "H to 1 Al", "bonds_to_the_slab_Å": {"H1–Ru(s)": [1.66]}, "bader_charge_e": -0.41, "work_function_eV": {"the_layer_alone": 4.94, "with_it": 4.91}, "wavenumbers_cm-1": "573 628 1785", "to_the_nearest_spectators_Å": ["H1–I(l) 2.82", "H1–I(l) 3.52", "H1–I(l) 3.58"], "structure_Å": "H1 0.00 0.00 0.35; Ru(s) 0.15 -0.13 -1.29; I(l) 1.56 -1.07 2.45; I(l) -2.83 0.55 2.37; I(l) 0.89 2.87 2.30"}, "run_times": ["a search for a fragment's layers with the learned potential PET-MAD (96 atoms): 1,724 s on 16 vCPUs (AMD EPYC).", "anneals by molecular dynamics, and relaxations with a learned potential, and not DFT (90 atoms): 68 s on one shared H100.", "relaxations with a learned potential, and not DFT, 2 runs (90 to 91 atoms): 1 to 2 s each on one shared H100.", "rev-vdW-DF2 relaxation of a slab in our DFT code, 8 runs (90 to 91 atoms): 46 to 174 s each on 16 vCPUs (AMD EPYC, Intel Xeon).", "rev-vdW-DF2 single point on a slab in our DFT code, with a search for lower electronic states, 3 runs (90 to 91 atoms): 25 to 541 s each on 16 vCPUs (AMD EPYC, Intel Xeon).", "a search for a fragment's poses with the learned potential PET-MAD (85 atoms): 38 s on 16 vCPUs (AMD EPYC).", "a search for a fragment's poses among spectators with the learned potential PET-MAD (91 atoms): 256 s on 16 vCPUs (Intel Xeon).", "a search for spectators' places around a held fragment with the learned potential PET-MAD (91 atoms): 78 s on 16 vCPUs (AMD EPYC).", "r²SCAN+rVV10 single point on a slab in our DFT code, with a search for lower electronic states, 2 runs (90 to 91 atoms): 180 to 264 s each on 16 vCPUs (AMD EPYC, Intel Xeon).", "optB88-vdW single point on a slab in our DFT code, with a search for lower electronic states, 2 runs (90 to 91 atoms): 37 to 48 s each on 16 vCPUs (AMD EPYC).", "RPBE single point on a slab in our DFT code, with a search for lower electronic states, 2 runs (90 to 91 atoms): 36 to 51 s each on 16 vCPUs (AMD EPYC).", "rev-vdW-DF2 force constants of an adsorbate by finite differences in our DFT code (91 atoms): 208 s on 16 vCPUs (Intel Xeon)."]}